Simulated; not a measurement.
{"formula": "ZrTi2Mn", "space_group": "Immm", "property": "optical response and colour of a metal", "method": {"name": "r²SCAN", "program": "dft", "known_error": "In our tests on 21 metals, its reflectance near 633 nm missed the measured one by 4 percentage points in the median, but by 19 to 28 in copper, TiN and AuAl₂, and in an earlier test by 38 in VN."}, "notes": ["The spectrum is that of independent particles, without local fields or spin–orbit coupling. The free electrons' damping isn't calculated, but taken as 0.1 eV. The transitions between bands are smeared by 0.1 eV, and their lifetimes, which would smooth peaks and dips, are left out.", "A reflectance is a flat surface's at normal incidence, and the colour is that of its mirror reflection in daylight. They and ε are means over polarisations. The film is free-standing and has that mean ε, and the sunlight is AM1.5G. The sphere is far smaller than the wavelength, and a value for a range is a mean over photon energy.", "The lowest plasmon is taken as the first energy at which ε₁ rises through zero with an ε₂ under 2, or under 5 if that zero is sharp. The strongest peak of energy loss can lie far higher. Over 8 eV ε₁ often grazes zero, so the plasmon can be many eV wide, and another zero could have counted. Its energy hasn't been tested against measurement."], "values": {"unscreened_plasma_energy_of_free_electrons_eV": 3.76, "least_unscreened_plasma_energy_over_polarisations_eV": 3.59, "polarisation_of_plasmon_and_onset": "none, as they are those of the mean ε", "lowest_plasmon_eV": 17.6, "interband_onset_eV": null, "reflectance_percent": {"450 nm": 59, "550 nm": 59, "633 nm": 59, "650 nm": 60}, "permittivity_at_633_nm": {"ε1": 5.1, "ε2": 33}, "interband_ε2": {"0.5 eV": 36, "0.75 eV": 40, "1 eV": 36, "1.25 eV": 28, "1.5 eV": 29, "2 eV": 32, "3 eV": 20, "5 eV": 11}, "colour_CIELAB": {"L*": 81, "a*": 0, "b*": 0, "C*": 0}, "sunlight_absorbed_by_an_opaque_piece_percent": 41, "daylight_through_a_10_nm_film_percent": 14, "width_of_hyperbolic_range_eV": 0.0, "absorption_of_a_small_sphere_in_water_um2_per_um3": {"400 to 700 nm": 10, "700 to 1350 nm": 3.7}, "mean_interband_ε2_from_800_to_2500_nm": 34}, "structure": {"cell": {"a": 3.104, "b": 4.63, "c": 9.32}, "sites": [["Zr", "2a", 0, 0, 0], ["Ti", "4j", 0.5, 0, 0.29], ["Mn", "2c", 0.5, 0.5, 0]], "relaxed_in": "r²SCAN", "starting_structure": "a calculated one from the Alexandria database"}, "ground_state": {"method": "r²SCAN", "program": "dft", "energy_above_hull_meV_per_atom": 54, "magnetic_order": "none"}, "notes_on_the_results": {"notes": ["The free electrons' plasma energy is 3.76 eV (3.8 along a, 3.6 along b and 3.9 along c). The mean ε₁ first rises through zero at 0.56 eV, but with an ε₂ of 43 that is too damped to count as a plasmon. The lowest zero that is sharp, or has little loss, is the plasmon at 17.60 eV.", "Up to 8 eV, the mean ε₂ of the transitions between bands has local peaks of 41 at 0.8 eV and 36 at 1.8 eV. It is already over 1 at 0.3 eV, the lowest energy that is looked at, so no onset is given. A clear window, in which it stays under 1 just above the plasmon, is looked for only where the plasmon lies under 5 eV.", "At 633 nm, depending on the polarisation, it reflects 60% along a, 61% along b and 57% along c, a contrast of 4 points.", "The absorption of a small sphere of it in water has no strong, clear peak between 0.5 and 5 eV, but rises to 45 μm² per μm³ by 5 eV. The sphere's plasmon needs ε₁ near −3.5 and a small ε₂.", "From 2.28 eV to 2.55 eV, ε₁ is negative for one polarisation and positive for another, and that is the widest of several such stretches. But to count as hyperbolic it has to be larger in size than ε₂ in both, and no such range is 0.05 eV wide. Within that stretch it comes nearest at 2.39 eV, where ε is 0.22 + 29i along a, −2.3 + 29i along b and 2.2 + 28i along c."]}, "run_times": {"this_property": ["r²SCAN single point with independent-particle optics (4 atoms, 960 k-points, 480-point k-mesh for the optics, 67 bands, k·p interpolation between the k-points): 45 s on 4 vCPUs (AMD EPYC)."]}}